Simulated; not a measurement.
{"formula": "CoRhPt2", "space_group": "P4mm", "property": "electric field gradients and quadrupole couplings", "method": {"name": "r²SCAN", "program": "dft", "known_error": "These runs use the DFT code's usual PAW data, as the ground state did."}, "notes": ["The gradients are for atoms at rest. Vzz is the tensor's principal value of largest size. A coupling is the size of eQVzz/h, for the isotope's tabulated quadrupole moment Q (Stone, IAEA, INDC(NDS)-0833, 2021). A site's number counts its element's sites in the structure's order.", "Spin–orbit coupling is left out, which can move the gradients at and beside Pt. In our tests it moved some heavy elements' by next to nothing, and Bi's in Bi₂Se₃ by over half.", "The gradients are those of the magnetic state, whose order, uneven filling of the orbitals or slight distortion can give a site a gradient or an asymmetry that the structure's symmetry forbids. Where it makes a site's atoms differ, the largest is given. An NQR line leaves out the hyperfine field of that order, which would split it.", "The remaining notes are on the crystal's structure and ground state.", "r²SCAN puts the magnetic metals Cr, Fe and Co too low in energy beside many of their compounds, so one that has been made can seem unstable, most of all where that element is among its competing phases.", "The magnetic orders were compared without spin–orbit coupling, which is strong on Rh, and can change which is lowest.", "r²SCAN can give a metal moments that are too large, or that the real one lacks, and can choose the wrong order."], "caution": "Some of these results are doubtful; see the notes after them.", "values": {"sites": {"Co": {"Vzz_1e21_V_per_m2": 3.16, "asymmetry": 0.0, "isotope": "59Co", "quadrupole_coupling_size_MHz": 32.1, "highest_NQR_line_MHz": 6.88}, "Rh": {"Vzz_1e21_V_per_m2": 0.17, "asymmetry": 0.0}, "Pt1": {"Vzz_1e21_V_per_m2": 1.35, "asymmetry": 0.0, "Vzz_axis": "along c"}, "Pt2": {"Vzz_1e21_V_per_m2": 4.02, "asymmetry": 0.0, "Vzz_axis": "along c"}}}, "structure": {"cell": {"a": 2.721, "c": 7.566}, "sites": [["Co", "1a", 0, 0, 0], ["Rh", "1b", 0.5, 0.5, 0.2234], ["Pt", "1a", 0, 0, 0.4881], ["Pt", "1b", 0.5, 0.5, 0.7645]], "relaxed_in": "r²SCAN", "starting_structure": "a calculated one from the Alexandria database"}, "ground_state": {"method": "r²SCAN", "program": "dft", "energy_above_hull_meV_per_atom": 52, "magnetic_order": "ferromagnetic"}, "notes_on_the_results": {"notes": ["By Löwdin's projections in the DFT code, Pt1's d orbitals hold 8.96 electrons, and dxy + dx²−y² − (dxz + dyz)/2 − dz² is −0.05, with z along the axis of Vzz; Pt2's d orbitals hold 9.00 electrons, and dxy + dx²−y² − (dxz + dyz)/2 − dz² is −0.05, with z along the axis of Vzz. These counts move charge from anions to cations, so they compare only between sites with like neighbours, and to about 0.03 electron. A positive imbalance makes Vzz more positive, but uneven p orbitals, which aren't counted, often outweigh it.", "The gradient at Pt1 and Pt2 is what is left of large parts that cancel.", "At Co and Rh, a coarser mesh of k-points may change the gradient by up to a quarter, or by 0.04 × 10²¹ V/m² where it is small.", "We haven't compared a gradient at Pt1 and Pt2 with measurement, so the known error doesn't cover it."]}, "run_times": {"this_property": ["r²SCAN single point with electric field gradients (4 atoms, 17,640 k-points, spin-polarised): 1.7 min on 16 vCPUs (Intel Xeon).", "r²SCAN single point with electric field gradients on a coarser k-mesh as a check (4 atoms, 7,056 k-points, spin-polarised): 2.2 min on 4 vCPUs (Intel Xeon).", "r²SCAN single point (4 atoms, 3,468 k-points, spin-polarised): 2.1 min on 4 vCPUs (Intel Xeon).", "Together these used 44 vCPU-minutes."]}}